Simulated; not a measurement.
{"film": "RuSi", "face": "CsCl-type RuSi(110)", "precursor": "Ru(CO)5", "co_reactants": ["SiH3CH3"], "about": "A calculated cycle of thermal atomic layer deposition (ALD), in growth on one face of the film itself, so it says nothing of nucleation on another material. Its values are calculated, and use a measurement only where they say so. The precursor and the process may never have been tried, and volatility wasn't calculated. * marks an adsorbed species, (g) a gas and (s) a solid. Formulas show which atoms are joined, and no multiple bonds.", "caveat": "In rev-vdW-DF2's tests of this slab with Cl, CO and an adatom, a finer k-mesh than the energies' moved an energy of adsorption by up to 0.03 eV (1.5%), a wider cell (where the site was the same) by 0.02 eV (1.1%), and more held layers by 0.04 eV (2.2%), where the percentages are of those energies' mean size. The film is taken to be this form of the crystal, though it may grow in another, or be amorphous.", "series": ["Thermal ALD on CsCl-type RuSi(110) with SiH3CH3, in which the metal's precursor changes", "Thermal ALD on CsCl-type RuSi(110) from Ru(CO)5, in which the co-reactant changes", "Thermal ALD from Ru(CO)5 and SiH3CH3, in which the film or its face changes"], "conditions": "Ru(CO)5 at 10 Pa for 2 s, then SiH3CH3 at 100 Pa for 10 s, each followed by 5 s in vacuum.", "method": {"slab": "The slab was cut from the crystal at rev-vdW-DF2's lattice (a = 2.931 Å), and is 6.3 Å thick, with its lowest 50% of atoms held and Ru and Si outermost. In rev-vdW-DF2 it had the lowest surface energy of 8 endings of 5 low-index faces that aren't polar, each in its smallest cell, at chemical potentials midway between those of the film's equilibria with its two neighbouring solids.", "dft": "Plane-wave PAW DFT in our DFT code. Each adsorbed fragment and each step was calculated alone on a slab about 11 to 14 Å wide. Learned potentials proposed poses and paths, and rev-vdW-DF2 gave the structures and the adsorbates' harmonic vibrations. r²SCAN+rVV10, optB88-vdW and RPBE are single points on those. optB88-vdW is close kin to rev-vdW-DF2, so their agreement shows little. RPBE has no dispersion, and can leave a molecule unbound on those structures, which acts as a false barrier to its landing, so its kinetics means little for bulky precursors.", "network": "The steps were listed by rule: the loss of each ligand, the scissions of small fragments, chosen transfers of H and of ligands, and the ways to volatile products. A step outside that list may be faster. A metal complex or silane that any of our cycles doses is taken only in the pose in which it lands, even where a step makes it on the face. Some have a form that is lower by 0.2 to about 2 eV, so such a step can be far too slow. No step here joins C* to C2*, which can matter. ", "rates": "Harmonic transition-state theory, on the adsorbates' own modes less a saddle's lowest, with those under 50 cm⁻¹ raised to that, and ideal gases with their full entropy. There's no tunnelling, and equivalent paths count once. Diffusion and a molecule's landing in its adsorbed state are assumed to have no barrier. An atom joins or leaves a solid, with no barrier, as a bare adatom. On a flat face a lone one usually lies well above the solid, so the last ligand may leave more easily at a real step or island. A metal atom can also do so with one of the face's O, as at a kink, and in a further run with one halogen. Either can give etching, which may or may not be real. Where DFT's layers of a compound film's own elements, or of Al or Zn, gather into islands, atoms also pass straight between those and the solids, which can speed etching as well as growth, though a step's values are a lone adatom's. Other atoms first have to leave theirs.", "simulation": "Our own mean-field rate equations, with 15 sites a nm² and nothing fitted to measurements, ran from the clean face for up to 100 cycles. Residues can go on building up for thousands, so even a growth that isn't marked as still changing may later fall, or stop. By-products never return, one with a metal, Si or B but no C or H leaves no faster than its vapour pressure in that functional allows (where it isn't also a reactant, and the calculated solids and 100 Pa of O2 can make it up; RPBE's is often many powers of ten above the others', and can give false etching), and the face keeps its structure. In a cycle, residues stay on top and block the face, and a solid that their chemical potentials favour is only noted. The precursor was also run by itself, on the steps that all its cycles on this face share, and once more with its metal's carbides, nitrides, oxides and phosphides free to grow and one atomic layer of the film within reach. Any carbon of its own can also become graphite, with no barrier, in a third such run, and in no other. In those three its own O, and its N except on a nitride, are crowded as its other fragments are. No other solid has a surface of its own, so the model can miss the growth of an oxide that ends a real window. The cycles ended sooner only where they repeated exactly, or were very slow to integrate. Any others are marked as still changing if their deposit varied by over 5% plus 0.005 atoms a nm² in the last 30, unless they swing. A swing's mean can depend on the time steps. The metal and each calculated compound of the film's two elements can grow, with no barrier to nucleation or to mixing, though a bare metal atom reaches a compound only through its pure solid, and one atomic layer of the earlier film can react in each cycle, or in the whole of a reactant's run by itself. Many windows rest on that depth. Si or B that nothing takes up stays adsorbed, so its dose limits itself by assumption. Bare foreign adatoms that are under 1e-20 a site name no solid, unless the face also holds islands of them, or bare carbon chains.", "crowding": "A fragment's binding weakens as in DFT's layers of it, or of one with the same two or more atoms other than H, and steeply beyond the densest, which a small cell can make too sharp for a large ligand. Any other, and NH3, is raised by the layer's spreading pressure times its van der Waals footprint, and if it's volatile by at most its binding. Any attraction in DFT's layers is left out, unless single atoms gather into islands. A gas with a calculated vapour pressure counts as volatile above 1e-4 Pa, a sharp switch that can itself start or stop the growth. Only this cycle's own layers lend their curves, so another cycle on this face may crowd the same fragment differently. A molecule that may lie on top of the layer takes almost no room, so one that evaporates slowly can pile up past a layer. A metal complex's saddle is raised as its reactants are, and any other by the mean of its two sides. There are no hydrogen bonds between unlike species, so NH3 and H2O are hindered too much. In 5678 of our rev-vdW-DF2 calculations of a fragment or a saddle in a layer of another, made after this rule was chosen, the mean rise was 0.52 eV, and 0.80 eV by this rule, whose mean error was 0.50 eV (77% of the rises' mean size). 40% of those layers were of O, CO, Cl or F, and 75% on pure metals. A full layer can jam, since a step's products need their whole size in it, which can give a false lack of growth. Growth can be very sensitive to those sizes: making one residue 7% smaller cut one cycle's a hundredfold, and giving fragments that differ only in H their own sizes, in place of one, moved some onsets by over 200 K, in several functionals alike. The model also assumes that H crowds only H, that bare metal atoms crowd only each other, that a co-reactant's own O, N, halogen, Si, B, Al or Zn species crowd only each other (but for O beside a halide or oxide precursor), and that all the rest crowd each other. In DFT's layers those groups do crowd each other. The assumption stands in for a real layer's defects and for reactions on top of it, so the groups' amounts can add up to more than a real face holds. One further run has a single group."}, "checks_against_measurements": ["This model missed our pass mark against published processes (70% of each outcome right, and temperatures within 50 K, better than guessing their median and 75% in order). So did an earlier version, whose cases guided its changes. It ran at its own doses, on flat faces, and is fitted to no case, but wasn't built blind to any. Growth counted, self-limited or not, at any temperature that the paper tried, unless one foreign solid stayed favoured. The figures are rev-vdW-DF2's. Its new cases are too few for a pass. Of 6 processes that grew the metal, it grew it in 3, but all of those are just old cases with one more dose. In 6 that grew an oxide or a nitride, it grew no metal, but nothing else either. For 7 precursors, its temperatures of decomposition were a mean 219 K from the published ones (42% of the absolute temperature; +162 K with its sign), or 120 K (23%; +40 K) if their carbon can become graphite, against 85 K for guessing their median. Many of the published ones are only upper bounds, and one is disputed. On the old cases, which are no test of the changes, it grew the metal in 19 of the 24 that did (RPBE in 4, and rev-vdW-DF2 in 2 if every adsorbate crowds every other), and wrongly in 3 of the 11 that didn't. It was off by 78 K (16%; +58 K) in 18 lowest reported temperatures of growth, against 47 K for guessing, and by 267 K (50%; +255 K) in 8 of decomposition, or 126 K (24%; +37 K) with graphite, against 86 K. Temperatures outside 50 to 650 °C count as those ends, and without graphite 9 of the 15 precursors didn't decompose below 650 °C. Most of the processes that grew the metal burn the ligands of Ru, Rh or Ir, and none confirms the model's growth from a chloride, or of a silicide or an aluminide.", "Against the tabulated enthalpies of 26 whole reactions of 12 precursors (halides, carbonyls and RuO₄), for each molecule of precursor, the mean absolute error was 1.57 eV (47% of the mean size) in rev-vdW-DF2, 1.59 (47%) in r²SCAN+rVV10, 1.94 (57%) in optB88-vdW and 1.76 (52%) in RPBE. Every one was too far uphill in every method, so the methods' spread doesn't show this error. VASP repeated three of them in all but RPBE, and was a further 0.05 to 0.36 eV uphill (2% to 13% of the error). In rev-vdW-DF2, 93 differences between them of over 0.3 eV (5.1 on average) were 15% off, and 95% had the right sign. So rev-vdW-DF2 missed our pass mark (0.5 eV and 15%). For 3 that burn two precursors' ligands, the mean absolute error was 5.53 eV (8.9% of the mean size) in rev-vdW-DF2, 4.46 (7.1%) in r²SCAN+rVV10, 5.67 (9.1%) in optB88-vdW and 4.88 (7.8%) in RPBE. So rev-vdW-DF2 missed our pass mark (the same).", "Against 15 barriers of small molecules on Ru, Rh, Ir and NiAl, derived from measurements (three are those of functionals that match molecular beams, one of them RPBE), the mean absolute error was 0.41 eV (46% of the mean size) in rev-vdW-DF2, 0.50 (55%) in r²SCAN+rVV10, 0.35 (39%) in optB88-vdW and 0.16 (18%) in RPBE. On average rev-vdW-DF2 put the 7 from the gas 0.56 eV (77%) too low, the 5 splittings on the surface 0.29 eV (31%) too low and the 3 recombinations 0.28 eV (22%) too high. In rev-vdW-DF2, 29 differences between them of over 0.2 eV (0.87 on average) were 58% off, and 86% had the right sign. So rev-vdW-DF2 missed our pass mark (0.2 eV and 25%, with differences under 50% off and 85% right in sign). RPBE met it. Trends between faces are barely tested. No measured case had a halogen, a precursor or a large ligand, or was on Mo or a silicide.", "Against 9 binding energies of H, O and small molecules on Ru, Rh and Ir, derived from measurements, the mean absolute error was 0.33 eV (29% of the mean size) in rev-vdW-DF2, 0.49 (43%) in r²SCAN+rVV10, 0.33 (29%) in optB88-vdW and 0.29 (25%) in RPBE. In rev-vdW-DF2, all of them were too strong. RPBE's error is mostly that of NH₃ and two alkanes, which it binds too weakly or not at all. In rev-vdW-DF2, 7 differences between them of over 0.2 eV (0.61 on average) were 25% off, and 100% had the right sign. So rev-vdW-DF2 missed our pass mark (0.2 eV and 25%, with differences under 50% off and 85% right in sign). Trends between faces are barely tested. No measured case had a halogen, a precursor or a large ligand, or was on Mo or a compound."], "this_network": {"fragments": 46, "steps": {"with a saddle": 66, "with no saddle on their lowest proposed path": 2, "with an estimated top": 1}, "layers": 14}, "how_steps_are_given": "Each functional's list is the reaction energy and the barrier (electronic, in eV), and log10 of the rate constant per second at 200, 300 and 400 °C. All are for the bare face, and count from reactants that lie apart, so crowding changes them. A rate is the constant times each reactant's coverage, and a landing's is for one site at its dose's pressure. The bonds and the prefactor are rev-vdW-DF2's, and the prefactor goes with the electronic barrier at 300 °C. The lists of fastest steps rank only scissions, chosen transfers and desorption, and not additions or most other reverse steps, which may be faster.", "cycle": {"simulation": "rev-vdW-DF2's at 100 °C", "outcome": "unlimited growth, off the film's composition, with solid C favoured", "its last cycle's balance for each Ru atom, to two figures, without traces but with side reactions, which an endless supply of gas can make huge": "Ru(CO)5(g) → 0.98 Ru(s) + 5 CO(g)", "route": "One closed route along that cycle's net flows, for one unit of Ru. Others run beside it, so its net reaction needn't be the balance. On balance this route takes up no SiH3CH3.", "net": {"reaction": "Ru(CO)5(g) → Ru(s) + 5 CO(g)", "electronic energy, and free energy at 200, 300 and 400 °C with each gas at 1 bar, in eV": {"rev-vdW-DF2": [3.42, 0.5, -0.06, -0.6], "r²SCAN+rVV10": [3.63, 0.71, 0.15, -0.39], "optB88-vdW": [3.33, 0.4, -0.15, -0.7], "RPBE": [3.18, 0.25, -0.3, -0.85]}, "agreement": "The functionals disagree on the sign at 300 °C, where they differ by up to 0.45 eV, or 273% of its mean size.", "by_other_methods": {"about": "Enthalpy at 298 K, partly from measurement. The gases and the solid's free atoms are in each method, in Gaussians, with rev-vdW-DF2's vibrations. The atoms condense by their elements' measured enthalpies of sublimation (CRC Handbook, 2000), and a compound forms from its elements in rev-vdW-DF2. It has no spin–orbit coupling, whose lowering of a heavy atom would put deposition further downhill. No rate or simulation uses it. Against the tabulated enthalpies of 12 reductions of gaseous halides and oxides by H₂, the mean absolute error was 0.46 eV (20% of the mean size) in ωB97M-V, 0.55 (23%) in ωB97M(2) and 0.35 (15%) in CCSD(T). So ωB97M-V missed our pass mark (0.5 eV and 15%). On the 26 reactions by which the slabs' methods were checked, the mean absolute error was 0.72 eV (21% of the mean size) in ωB97M-V, 0.85 (25%) in ωB97M(2) and 0.32 (9.4%) in CCSD(T). On the 3 that burn ligands, the mean absolute error was 1.68 eV (2.7% of the mean size) in ωB97M-V, 1.68 (2.7%) in ωB97M(2) and 0.32 (2.1%) in CCSD(T) (on the 1 that gave a value). No scored case had Rh or Ir.", "enthalpy_at_25_°C_eV": {"CCSD(T)": 1.84, "ωB97M-V": 1.41, "ωB97M(2)": 2.31}}}, "doses": [{"dose": "Ru(CO)5", "sum": "Ru(CO)5(g) → Ru(s) + 5 CO(g)", "steps": [{"step": "Ru(CO)5(g) → Ru(CO)5*", "rev-vdW-DF2": [-2.03, 0.0, 3.7, 3.7, 3.6], "r²SCAN+rVV10": [-2.21, 0.0, 3.7, 3.7, 3.6], "optB88-vdW": [-2.01, 0.0, 3.7, 3.7, 3.6], "RPBE": [-0.44, 0.0, 2.6, 2.0, 1.6]}, {"step": "Ru(CO)5* → Ru(CO)3* + 2 CO*, with no saddle by assumption", "note": "Many starts of Ru(CO)5* fell apart as they relaxed on the learned potential PET-MAD, so the simulation lets it split and rejoin with no saddle, beside any path that has one. DFT didn't test that.", "reaction_energy_eV": {"rev-vdW-DF2": -2.04, "r²SCAN+rVV10": -2.18, "optB88-vdW": -1.95, "RPBE": -2.06}}, {"step": "Ru(CO)3* → Ru(CO)2* + CO*", "rev-vdW-DF2": [-0.2, 0.63, 5.8, 7.0, 7.9], "r²SCAN+rVV10": [-0.27, 0.64, 5.7, 6.9, 7.8], "optB88-vdW": [-0.19, 0.58, 6.4, 7.5, 8.3], "RPBE": [-0.26, 0.46, 7.6, 8.5, 9.2], "bonds_at_the_saddle": "Ru–C 2.52 Å", "log10_prefactor": 12.6}, {"step": "Ru(CO)2* → Ru(CO)* + CO*", "rev-vdW-DF2": [0.44, 0.69, 5.6, 6.9, 7.8], "r²SCAN+rVV10": [0.44, 0.71, 5.4, 6.7, 7.6], "optB88-vdW": [0.41, 0.7, 5.5, 6.8, 7.7], "RPBE": [0.29, 0.77, 4.8, 6.2, 7.2], "bonds_at_the_saddle": "Ru–C 2.29 Å", "log10_prefactor": 13.0}, {"step": "Ru(CO)* → Ru* + CO*", "rev-vdW-DF2": [0.25, 0.47, 7.4, 8.2, 8.8], "r²SCAN+rVV10": [0.13, 0.52, 6.9, 7.8, 8.5], "optB88-vdW": [0.26, 0.52, 6.9, 7.8, 8.5], "RPBE": [0.28, 0.7, 5.0, 6.3, 7.1], "bonds_at_the_saddle": "Ru–C 2.37 Å", "log10_prefactor": 12.4}, {"step": "CO* → CO(g)", "times": "5", "rev-vdW-DF2": [1.77, 1.77, -2.3, 0.8, 3.0], "r²SCAN+rVV10": [1.87, 1.87, -3.4, -0.1, 2.2], "optB88-vdW": [1.72, 1.72, -1.7, 1.3, 3.4], "RPBE": [1.4, 1.4, 1.7, 4.1, 5.7], "log10_prefactor": 16.4}, {"step": "Ru* → Ru(s)", "reaction_energy_eV": {"rev-vdW-DF2": -1.86, "r²SCAN+rVV10": -1.65, "optB88-vdW": -1.77, "RPBE": -1.63}}]}]}, "competing_reactions": {"fastest_steps_of_each_reactant_and_ligand": {"Ru(CO)5*": [{"step": "Ru(CO)5* → Ru(CO)3* + 2 CO*, with no saddle by assumption", "values": "as above"}, {"step": "Ru(CO)5* → Ru(CO)4* + CO*", "note": "In DFT further bonds parted beyond its top.", "rev-vdW-DF2": [-1.64, 0.22, 10.0, 10.4, 10.7], "r²SCAN+rVV10": [-1.78, 0.21, 10.1, 10.5, 10.8], "optB88-vdW": [-1.57, 0.24, 9.8, 10.3, 10.6], "RPBE": [-1.65, 0.26, 9.6, 10.1, 10.4], "bonds_at_the_saddle": "Ru–C 2.48 Å", "log10_prefactor": 12.3}, {"step": "Ru(CO)5* → Ru(CO)5(g)", "rev-vdW-DF2": [2.03, 2.03, -2.9, 0.8, 3.3], "r²SCAN+rVV10": [2.21, 2.21, -4.7, -0.8, 2.0], "optB88-vdW": [2.01, 2.01, -2.7, 0.9, 3.4], "RPBE": [0.44, 0.44, 13.0, 13.1, 13.1], "log10_prefactor": 18.6}], "SiH3CH3*": [{"step": "SiH3CH3* → SiH2CH3* + H*, with no saddle by assumption", "note": "Many starts of SiH3CH3* fell apart as they relaxed on the learned potential PET-MAD, so the simulation lets it split and rejoin with no saddle, beside any path that has one. DFT didn't test that.", "reaction_energy_eV": {"rev-vdW-DF2": 0.02, "r²SCAN+rVV10": 0.06, "optB88-vdW": -0.01, "RPBE": 0.04}}, {"step": "SiH3CH3* → SiH2CH3* + H*", "rev-vdW-DF2": [0.02, 0.36, 10.0, 10.6, 11.1], "r²SCAN+rVV10": [0.06, 0.45, 9.1, 9.9, 10.4], "optB88-vdW": [-0.01, 0.36, 10.0, 10.6, 11.1], "RPBE": [0.04, 0.4, 9.5, 10.2, 10.7], "bonds_at_the_saddle": "Si–H 3.26 Å", "log10_prefactor": 13.8}, {"step": "SiH3CH3* → SiH3CH3(g)", "rev-vdW-DF2": [1.65, 1.65, -0.8, 2.2, 4.2], "r²SCAN+rVV10": [1.86, 1.86, -3.0, 0.4, 2.7], "optB88-vdW": [1.47, 1.47, 1.2, 3.8, 5.6], "RPBE": [0.89, 0.89, 7.3, 8.9, 10.0], "log10_prefactor": 16.7}], "CO*": [{"step": "CO* → CO(g)", "values": "as above"}, {"step": "CO* → C* + O*", "rev-vdW-DF2": [0.97, 2.82, -17.4, -12.3, -8.6], "r²SCAN+rVV10": [0.8, 2.87, -17.9, -12.6, -9.0], "optB88-vdW": [0.95, 2.78, -16.9, -11.9, -8.3], "RPBE": [1.68, 3.33, -22.9, -16.8, -12.5], "bonds_at_the_saddle": "C–O 1.84 Å", "log10_prefactor": 12.5}]}, "the_precursor_alone": {"about": "One dose and purge of the precursor on the clean face at 400 °C, in rev-vdW-DF2's simulation.", "gases_given_off_less_taken_up_per_nm2": {"CO(g)": 650000, "Ru(CO)5(g)": -130000}, "left_on_each_nm2": {}, "one_of_its_routes": "Ru(CO)5(g) → Ru(s) + 5 CO(g)", "steps": [{"step": "Ru(CO)5(g) → Ru(CO)5*", "values": "as above"}, {"step": "Ru(CO)5* → Ru(CO)3* + 2 CO*, with no saddle by assumption", "values": "as above"}, {"step": "Ru(CO)3* → Ru(CO)2* + CO*", "values": "as above"}, {"step": "Ru(CO)2* → Ru(CO)* + CO*", "values": "as above"}, {"step": "Ru(CO)* → Ru* + CO*", "values": "as above"}, {"step": "CO* → CO(g)", "times": "5", "values": "as above"}, {"step": "Ru* → Ru(s)", "values": "as above"}]}, "by_thermodynamics": {"about": "Each reactant's most favourable overall reaction by itself or with the film, whatever its rate, among the calculated solids and this network's gases, by rev-vdW-DF2's free energy at 300 °C.", "Ru(CO)5": {"reaction": "5/2 RuSi(s) + Ru(CO)5(g) → 5/2 SiO2(s) + 7/2 Ru(s) + 5 C(s)", "electronic energy, and free energy at 200, 300 and 400 °C with each gas at 1 bar, in eV": {"rev-vdW-DF2": [-12.07, -10.03, -9.64, -9.24], "r²SCAN+rVV10": [-13.09, -11.05, -10.66, -10.26], "optB88-vdW": [-12.93, -10.88, -10.49, -10.1], "RPBE": [-8.75, -6.7, -6.31, -5.91]}, "agreement": "The functionals agree on the sign at 300 °C, where they differ by up to 4.35 eV, or 47% of its mean size."}, "SiH3CH3": {"reaction": "2 RuSi(s) + SiH3CH3(g) → Ru2Si3(s) + H2(g) + CH4(g)", "electronic energy, and free energy at 200, 300 and 400 °C with each gas at 1 bar, in eV": {"rev-vdW-DF2": [-1.07, -1.46, -1.54, -1.63], "r²SCAN+rVV10": [-0.93, -1.32, -1.41, -1.49], "optB88-vdW": [-1.06, -1.45, -1.53, -1.62], "RPBE": [-0.89, -1.28, -1.36, -1.45]}, "agreement": "The functionals agree on the sign at 300 °C, where they differ by up to 0.18 eV, or 12% of its mean size."}}, "decomposition_in_the_gas": {"method": "Single points in Gaussian bases in our DFT code, on PBE0-D3(BJ) structures, for the single steps that a search with the learned potential OrbMol-v2 found likeliest. Saddles have transition-state theory's rates, and bonds that break without one a ceiling, from rejoining at every collision. The rates are for 10 Pa of the vapour in 100 Pa of N2, and are forward ones alone, so less is lost where the products rejoin. Surfaces, chains and routes of several steps aren't counted, and can be far faster. Against 5 measured rates of silanes' and aluminium alkyls' eliminations at high pressure, the rates were off by a mean factor of 18.1 in ωB97M-V, 19.8 in PBE0-D3(BJ) and 86.0 in r²SCAN-D4. As free-energy barriers, in ωB97M-V, 8 differences between them of over 0.2 eV (0.68 on average) were 29% off, and 100% had the right sign. So ωB97M-V missed our pass mark (tenfold, with differences under 50% off and 85% right in sign). No transition metal's rate was checked, nor the slowing at low pressure. These rates aren't in the simulation.", "Ru(CO)5": {"fastest_at_400_°C": "Ru(CO)5 → Ru(CO)4 + CO", "log10 of a ceiling on the calculated channels' forward rate per second at 200, 300 and 400 °C": {"ωB97M-V": [3.6, 5.0, 5.8], "PBE0-D3(BJ)": [2.6, 4.4, 5.4], "r²SCAN-D4": [2.2, 4.2, 5.2], "ωB97M(2)": [2.8, 4.5, 5.4], "CCSD(T)": [3.7, 5.1, 5.8]}}, "SiH3CH3": {"fastest_at_400_°C": "SiH3CH3 → SiHCH3 + H2", "doubts": ["This molecule is one of the check's. At 915 °C and high pressure, ωB97M-V's rate for single molecules is 1.8 times too slow."], "log10 of the calculated channels' forward rate per second at 200, 300 and 400 °C": {"ωB97M-V": [-14.1, -9.2, -5.7], "PBE0-D3(BJ)": [-12.9, -8.2, -4.9], "r²SCAN-D4": [-12.6, -7.9, -4.7], "ωB97M(2)": [-15.1, -10.0, -6.4], "CCSD(T)": [-14.6, -9.5, -6.0]}}}}, "simulated_growth": {"about": "Simulated every 25 °C. Growth is the metal's atoms a nm² in the last cycle, and counts from 0.15. It's unlimited, as in chemical vapour deposition, if it's over 30 or if a dose of the precursor by itself still deposits over a quarter as much after 200 to 1,900 s of it, on the shared steps, which lack any traps or routes that this cycle's add. That deposit may then still be changing, by tenfold or more. What one reactant deposits otherwise is named at about that share, and etching is a net loss of the metal. Such rates assume an endless supply of gas. Self-limited growth needn't be saturated, since the cycle may clear the residues that stop a reactant by itself. A window is where growth is self-limited, the metal's share of the deposit is within 9 at.% of the film's, the precursor doesn't go on depositing with its residues, and no foreign solid is named. One is named only if it's favoured at the end of every dose (in unlimited growth, of the precursor's), among the elements and the incomplete set of compounds, nearly all binary, that were calculated. The face also has to hold over one atom a nm² of each of its foreign elements, even if only in whole ligands, so a solid may be favoured within a window too. Of several, the one that gains most for each of its atoms is named, though another may be more stable. Where the cycles swing, and no solid passes that test in all of them, one that passes it in over half of them is named. All four functionals put every checked deposition from a halide, a carbonyl or RuO4 too far uphill, by about half of its enthalpy's mean size, so a lack of growth, or etching, may be false even where they agree.", "doubt": "Any metal from the precursor by itself grows at this compound face's rates, though it would soon cover the face, so such growth may be false. The precursor's carbon has no sink in the model's main runs, so any that stays shuts the face, and limits the growth by assumption. A lack of deposition by the precursor alone, or a window's upper end, is therefore no sign that it's stable. In the other limit, if its carbon can also become graphite with no barrier, which may be too easy, the precursor alone first goes on depositing at 100 °C in rev-vdW-DF2. Only bare C atoms and chains become graphite, so any other fragments can jam the face, and delay that by over 100 K.", "rev-vdW-DF2": {"outcomes": {"50 to 75 °C": "no growth of RuSi, with solid C favoured", "100 to 425 °C": "unlimited growth, off the film's composition, with solid C favoured", "450 °C": "unlimited growth, with solid C favoured", "475 to 650 °C": "unlimited growth, off the film's composition, with solid C favoured"}, "°C": [100, 150, 200, 250, 300, 350, 400], "Ru in a cycle": [0.97, 10, 140, 1500, 13000, 57000, 120000], "Si in a cycle": [0.014, 0.19, 5.0, 79, 790, 5400, 28000], "Ru from the precursor alone, with no sink for its carbon": [0.74, 19, 260, 2800, 22000, 110000, 130000], "Ru from the precursor alone, if its residues can form solids, and its carbon graphite, with no barrier": [0.74, 19, 260, 2800, 22000, 110000, 130000], "C left in broken ligands by its first dose": [0, 0, 0, 0, 0, 0, 0], "at_75_°C_where_the_cycles_give_no_growth": {"left_on_each_nm2": {"SiCH3*": 6.5, "Ru(CO)2*": 2.3, "Ru(CO)3*": 0.94, "CO*": 0.14}, "most_limiting_step": "CO* → CO(g), in the dose and purge of Ru(CO)5. Its barrier on the bare face is 1.77 eV. Made ten times faster both ways, it raises the growth a few cycles later from 0.1 to 0.41, the most of 5 tried that pile up no residue. Over the last 20 of 200 more cycles the mean growth is 0.39 with that haste, and 0.11 without."}}, "r²SCAN+rVV10": {"outcomes": {"50 to 75 °C": "no growth of RuSi, with solid C favoured", "100 to 525 °C": "unlimited growth, off the film's composition, with solid C favoured", "550 °C": "unlimited growth, with solid C favoured", "575 to 650 °C": "unlimited growth, off the film's composition, with solid C favoured"}, "°C": [100, 150, 200, 250, 300, 350, 400], "Ru in a cycle": [0.26, 5.4, 43, 480, 3900, 25000, 110000], "Si in a cycle": [0, 0.028, 0.25, 4.1, 44, 370, 2300], "Ru from the precursor alone, with no sink for its carbon": [0.13, 5.1, 78, 860, 7100, 43000, 130000], "Ru from the precursor alone, if its residues can form solids, and its carbon graphite, with no barrier": [0.13, 5.1, 78, 860, 7100, 43000, 130000], "C left in broken ligands by its first dose": [0, 0, 0, 0, 0, 0, 0], "at_75_°C_where_the_cycles_give_no_growth": {"left_on_each_nm2": {"SiCH3*": 6.5, "Ru(CO)2*": 3.3, "Ru(CO)3*": 0.19}, "most_limiting_step": "CO* → CO(g), in the dose and purge of Ru(CO)5. Its barrier on the bare face is 1.87 eV. Made ten times faster both ways, it raises the growth a few cycles later from 0.02 to 0.056, the most of 6 tried that pile up no residue. Over the last 20 of 200 more cycles the mean growth is 0.056 with that haste, and 0.02 without."}}, "optB88-vdW": {"outcomes": {"50 °C": "no growth of RuSi, with solid C favoured", "75 to 400 °C": "unlimited growth, off the film's composition, with solid C favoured", "425 °C": "unlimited growth, with solid C favoured", "450 to 650 °C": "unlimited growth, off the film's composition, with solid C favoured"}, "°C": [100, 150, 200, 250, 300, 350, 400], "Ru in a cycle": [1.5, 21, 200, 2000, 13000, 48000, 96000], "Si in a cycle": [0.02, 0.32, 8.6, 140, 1300, 9100, 47000], "Ru from the precursor alone, with no sink for its carbon": [1.0, 28, 390, 4200, 31000, 130000, 130000], "Ru from the precursor alone, if its residues can form solids, and its carbon graphite, with no barrier": [1.0, 28, 390, 4200, 31000, 130000, 130000], "where_the_layer_swings_from_cycle_to_cycle_so_that_the_last_ones'_mean_is_given": "450 °C", "C left in broken ligands by its first dose": [0, 0, 0, 0, 0, 0, 0], "at_50_°C_where_the_cycles_give_no_growth": {"left_on_each_nm2": {"SiCH3*": 6.5, "Ru(CO)2*": 2.9, "Ru(CO)3*": 0.51}, "most_limiting_step": "CO* → CO(g), in the dose and purge of Ru(CO)5. Its barrier on the bare face is 1.72 eV. Made ten times faster both ways, it raises the growth a few cycles later from 0.014 to 0.038, the most of 5 tried that pile up no residue. Over the last 20 of 200 more cycles the mean growth is 0.038 with that haste, and 0.014 without."}}, "RPBE": {"outcomes": {"50 °C": "no growth of RuSi, with solid C favoured", "75 to 400 °C": "unlimited growth, off the film's composition, with solid C favoured", "425 to 650 °C": "unlimited growth, off the film's composition"}, "°C": [100, 150, 200, 250, 300, 350, 400], "Ru in a cycle": [3.8, 29, 160, 510, 980, 630, 410], "Si in a cycle": [0, 0, 0.065, 1.1, 13, 100, 620], "Ru from the precursor alone, with no sink for its carbon": [2.3, 29, 170, 610, 1300, 840, 560], "Ru from the precursor alone, if its residues can form solids, and its carbon graphite, with no barrier": [2.3, 29, 170, 610, 1300, 840, 560], "where_the_layer_swings_from_cycle_to_cycle_so_that_the_last_ones'_mean_is_given": "400 °C", "C left in broken ligands by its first dose": [0, 0, 0, 0, 0, 0, 0], "at_50_°C_where_the_cycles_give_no_growth": {"left_on_each_nm2": {"SiCH3*": 6.5, "Ru(CO)2*": 3.5, "CO*": 0.069}, "most_limiting_step": "Ru(CO)* → Ru* + CO*, in the dose and purge of SiH3CH3. Its barrier on the bare face is 0.70 eV. Made ten times faster both ways, it raises the growth a few cycles later from 0.086 to 0.2, the most of 6 tried that pile up no residue. Over the last 20 of 200 more cycles the mean growth is 0.2 with that haste, and 0.086 without. It makes a bare adatom, which real growth may not need."}}, "rev-vdW-DF2, if every adsorbate crowds every other": {"50 °C": "no growth of RuSi", "75 to 225 °C": "no growth of RuSi, with solid C favoured", "250 to 600 °C": "unlimited growth, off the film's composition, with solid C favoured", "625 °C": "unlimited growth, with solid C favoured", "650 °C": "no growth of RuSi"}}, "one_simulated_cycle": {"about": "Cycle 100 of rev-vdW-DF2's simulation at 100 °C, on each nm². Only the largest amounts are given.", "doses": [{"dose": "Ru(CO)5", "gases_given_off_less_taken_up": {"CO(g)": 4.8, "Ru(CO)5(g)": -0.97}, "left_after_its_purge": {"SiCH3*": 6.5, "Ru(CO)2*": 1.8, "CH2C*": 1.0, "Ru(CO)3*": 0.75}, "change_in_solids": {"Ru(s)": 0.61}}, {"dose": "SiH3CH3", "gases_given_off_less_taken_up": {"CO(g)": 0.071, "H2(g)": 0.035, "SiH3CH3(g)": -0.014}, "left_after_its_purge": {"SiCH3*": 6.5, "Ru(CO)2*": 1.3, "CH2C*": 1.1, "Ru(CO)3*": 0.82, "CO*": 0.61}, "change_in_solids": {"Ru(s)": 0.34}}], "atoms_still_piling_up_in_each_cycle": {"H": 0.013}}, "simulated_window_up_to_400_°C": {"rev-vdW-DF2": "none", "r²SCAN+rVV10": "none", "optB88-vdW": "none", "RPBE": "none", "agreement": "No functional has one.", "rev-vdW-DF2, if every adsorbate crowds every other": "none"}}